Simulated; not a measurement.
{"property": "adsorption energy", "adsorbate": "Cl2", "adsorbate_name": "chlorine", "adsorbate_formula": "Cl2", "surface": "bare rutile TiO₂(110)", "series": ["Adsorption of Cl2 on rutile TiO₂(110), changing how the surface is ended"], "definition": "The energy of the slab with one adsorbate, less those of the relaxed clean slab and the free adsorbate, so that a negative one means binding. It has no zero-point, thermal or spin–orbit term.", "method": "Plane-wave PAW DFT in our DFT code, with a dipole correction and Gaussian smearing of 0.01 eV, extrapolated to none. r²SCAN+rVV10 relaxed the slabs at a cutoff of 570 eV with a shifted 2×2 mesh. rev-vdW-DF2, RPBE-D3, HSE06-D3 and ωB97M-V are self-consistent single points on those structures, at 510 eV (570 for ωB97M-V). D3 is the dftd3 library's, with zero damping for RPBE and Becke–Johnson damping for HSE06. VASP 6.6.1 repeated the main single points at 600 eV, from two starts of the spins and with a free moment. In at least one of VASP's single points the second start didn't finish, so the first was taken. The free adsorbate is in a box, at Γ. Our DFT code's cutoffs are the middle of a smooth edge, and its single points have its search for lower electronic states. The slab's runs have no spin, and that with the adsorbate was tested for a magnetic state.", "slab": "The slab was cut from the bulk crystal, with 3 trilayers, of which the lowest is held. Its back has split water, which stands in for the crystal below. Its cell has 78 O, 12 H and 36 Ti, and one adsorbate on one side, which is 0.87 per nm².", "search": "The learned potential PET-MAD with D3 proposed poses from 80 starts and 24 further moves. DFT took a few steps in 5 trials, and went on to relax 3. The search was for the whole molecule, and didn't look for its reactions, whose products may lie much lower. Starts were put in contact, so a barrier may lie between the gas and a structure here.", "known_errors": "Against 25 measured energies of small molecules on bare MgO, TiO₂ and ZnO, r²SCAN+rVV10 passed our check. It missed them by 0.12 eV on average (20% of their mean), always binding too strongly, and changes between like cases by 0.08 eV (23%). The other methods' errors in the energies were 9% in rev-vdW-DF2, 17% in RPBE-D3, 24% in HSE06-D3 and 19% in ωB97M-V. None of those adsorbates had Cl, so this case counts as unchecked. In 76 adsorptions of molecules on silicon and, less often, its oxide and nitride, mostly weak ones, the mean differences from our values corrected to CCSD(T) were 8% (0.05 eV) for r²SCAN+rVV10, 10% for rev-vdW-DF2, 12% for ωB97M-V, 15% for RPBE-D3 and 17% for HSE06-D3. In 70 random cases, two searches that were at least as thorough as this one differed by over 0.05 eV in five (by up to 1.2 eV, or about 50%), and in a sixth only one of them found a minimum with the molecule whole. So a lower structure is missed in a few per cent or more. In 25 cases, 1.3 to 2 times the area moved the energy by 0.02 eV on average (1%), and 0.19 at most. In 27 cases on nine crystalline faces, a slab half as thick again moved it by 0.01 eV on average (1%) and 0.08 at most, but on rutile TiO₂(110) the thickness moved it by up to 0.3 eV (12%).", "notes": ["Binding on this face swings with the number of layers. On the bare slab, split water is bound about 0.1 eV (8%) more strongly than the mean for six and seven layers, and NH₃ within 2% of it. The slab's highest filled level lies in its lower half, about 0.3 eV inside the upper half's gap."], "adsorption_energy_eV": {"r²SCAN+rVV10": -0.58, "rev-vdW-DF2": -0.46, "RPBE-D3": -0.36, "HSE06-D3": -0.61, "ωB97M-V": -0.59, "r²SCAN+rVV10 in VASP": -0.58}, "agreement": "The 5 functionals agree on the sign. They span 0.25 eV, or 43% of r²SCAN+rVV10's value.", "log10_of_the_desorption_rate_per_s": {"about": "Only an estimate, which takes the binding energy for the barrier. Its prefactor of 1e15 per second is assumed, and could be off by two or three powers of ten. Each 0.1 eV of error in the energy is about another, and r²SCAN+rVV10 mostly binds too strongly, so the true rate is probably higher, and may lie outside the range. A reaction may come first.", "150 °C": {"r²SCAN+rVV10": 8, "range_over_the_functionals": [8, 11]}, "300 °C": {"r²SCAN+rVV10": 10, "range_over_the_functionals": [10, 12]}}, "in_r²SCAN+rVV10": {"geometry": {"about": "A bond here is a distance within 0.4 Å of the sum of two covalent radii, or 0.3 Å with H.", "binding": "2 of its Cl are each bonded to 1 Ti of the surface.", "bonds_to_the_surface": {"adsorbate Cl to surface Ti (which had bonds to 5 O)": {"ang": [2.97, 2.99], "bond_index_ICOBI": [0.12, 0.12]}}, "height_of_its_lowest_Cl_over_the_outermost_O_ang": 1.52, "its_most_changed_bonds_free_and_adsorbed_ang": {"Cl–Cl": [[1.99, 1.99]]}, "largest_move_in_the_slab_but_for_H_ang": {"O": 0.07}, "shortest_distance_to_its_periodic_images_ang": 9.44}, "parts_of_the_energy_eV": {"straining_the_slab": 0.04, "straining_the_adsorbate": 0.0, "joining_the_two_in_those_shapes": -0.62}, "rVV10's_term_within_the_whole_eV": -0.26, "bader_charges_e": {"net_on_the_adsorbate's_atoms": 0.05, "at_its_closest_bonds_before_and_after": {"adsorbate Cl": [0.0, 0.03], "surface Ti (which had bonds to 5 O)": [2.33, 2.32]}}, "dipole_of_the_free_adsorbate_debye": 0.0, "shift_of_the_vacuum_level_on_adsorption_eV": -0.39, "vibrations": {"about": "Harmonic and unscaled. The slab is fixed but for atoms bonded to the adsorbate (unless 6.5 or more times as heavy as their partner), so some modes are partly the slab's. The zero-point change is with all of it fixed. The adsorbed list has only modes with over 12% of their kinetic energy on the adsorbate. Modes against the surface are rough, and those under 100 cm⁻¹ aren't listed.", "free_per_cm": [554], "adsorbed_per_cm": [543, 156], "change_of_zero_point_energy_on_adsorption_eV": 0.02}, "other_relaxed_structures": [{"binding": "1 of its Cl is bonded to 1 Ti of the surface.", "closest_bonds": ["adsorbate Cl to surface Ti (which had bonds to 5 O), 2.89 Å"], "energy_from_the_same_zero_eV": -0.51}], "structure": {"about": "In Å, from the slab's nearest atom, with z along the outward normal.", "cell_ang": [[10.972, 0.0, 0.0], [3.312, 10.46, 0.0], [0.0, 0.0, 27.0]], "adsorbate": ["Cl 2.00 1.43 2.95", "Cl 0.39 0.25 2.93"], "nearest_atoms_of_the_slab": ["Ti 0.00 0.00 0.00", "Ti 2.38 1.74 0.00", "O 1.92 -0.12 0.23", "O 0.46 1.86 0.24", "O -0.48 -1.86 0.30", "O -1.92 0.11 0.31", "O 4.30 1.63 0.30", "O 2.86 3.60 0.31", "O 1.91 -2.60 1.42", "O 4.28 -0.86 1.42", "O -1.90 2.61 1.42", "O 0.47 4.35 1.42"]}}, "orbital_levels_from_the_vacuum_eV": {"about": "A thin slab's edges differ from a thick crystal's, and may be those of either face. An empty level within 1.2 eV of the vacuum is left out.", "r²SCAN+rVV10": {"clean_slab_over_the_whole_zone": {"highest_filled": -7.53, "lowest_empty": -5.3}, "free_adsorbate": {"highest_filled": -7.58, "lowest_empty": -4.12}, "clean_slab_on_the_mesh": {"highest_filled": -7.59, "lowest_empty": -5.22}, "with_the_adsorbate_on_the_mesh": {"highest_filled": -7.2, "lowest_empty": -5.1, "shares_of_those_on_the_adsorbate": [0.0, 0.94]}}, "HSE06": {"clean_slab_over_the_whole_zone": {"highest_filled": -8.26, "lowest_empty": -4.88}, "free_adsorbate": {"highest_filled": -8.32, "lowest_empty": -3.57}, "clean_slab_on_the_mesh": {"highest_filled": -8.33, "lowest_empty": -4.82}, "with_the_adsorbate_on_the_mesh": {"highest_filled": -7.94, "lowest_empty": -4.49, "shares_of_those_on_the_adsorbate": [0.0, 0.89]}}}, "runs_below": "They are those on the slab with its adsorbate, and any that ran out of memory. The references' had like inputs, and are left out with their warnings. The first steps were stopped after six on purpose, which our DFT code can call a failure.", "run_times": ["search for poses with the learned potential PET-MAD-S 1.6.0 and D3 (128 atoms): 883 s on 16 vCPUs (AMD EPYC).", "r²SCAN+rVV10 first steps from several poses in our DFT code, 2 runs (128 atoms): 250 to 612 s each on 8 vCPUs (AMD EPYC, Intel Xeon).", "r²SCAN+rVV10 relaxation in our DFT code, 2 runs (128 atoms): 469 to 532 s each on 8 vCPUs (Intel Xeon).", "r²SCAN+rVV10 forces at displaced structures, for vibrations, in our DFT code (128 atoms): 1,565 s on 8 vCPUs (AMD EPYC).", "r²SCAN+rVV10 single point in our DFT code, 2 runs (128 atoms): 256 to 499 s each on 16 vCPUs (AMD EPYC, Intel Xeon).", "rev-vdW-DF2 and RPBE single points in our DFT code (128 atoms): 223 s on 8 vCPUs (Intel Xeon).", "run in our DFT code that needed more memory, 2 runs: 1,090 to 2,025 s each on 8 vCPUs (AMD EPYC, Intel Xeon).", "HSE06 single point in our DFT code (128 atoms): 917 s on 16 vCPUs (AMD EPYC).", "ωB97M-V single point in our DFT code (128 atoms): 8,209 s on 16 vCPUs (Intel Xeon)."]}